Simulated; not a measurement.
{"formula": "SrSi(BO3)2", "space_group": "R-3", "property": "spin–orbit splittings at the band edges", "method": {"name": "r²SCAN with spin–orbit coupling", "program": "dft", "known_error": "In our tests on 11 semiconductors with no atom heavier than tellurium, r²SCAN's split-off energies were typically 5% under the measured ones (in Carrier and Wei, arXiv:cond-mat/0403409), while its gaps are usually too narrow, and its spin splittings have had only one test against measurement (Sakano et al., arXiv:1205.3005)."}, "notes": ["The bands, and so the gap, were made self-consistent with spin–orbit coupling, with no atom moved.", "The crystal has an inversion, which with time reversal keeps every level twofold, so no band's spins are split.", "Coordinates of k are in the reciprocal axes of the conventional cell.", "The remaining notes are on the crystal's structure and ground state.", "The gap in r²SCAN is typically 20 to 30% too narrow, by our tests."], "structure": {"cell": {"a": 4.688, "c": 16.048}, "sites": [["Sr", "3a", 0, 0, 0], ["Si", "3b", 0, 0, 0.5], ["B", "6c", 0, 0, 0.2268], ["O", "18f", 0.01, 0.4205, 0.8984]], "relaxed_in": "r²SCAN", "starting_structure": "a calculated one from the Open Quantum Materials Database"}, "values": {"r²SCAN_gap_without_the_coupling_eV": 6.38, "r²SCAN_gap_with_the_coupling_eV": 6.38, "valence_top_at": "near k = (0.48, −0.44, 0.17)", "conduction_bottom_at": "zone-boundary point k = (0, 0, 1.5)", "valence_spin_splitting_meV": 0, "valence_spin_splitting_coefficient_α_eV_Å": 0, "conduction_spin_splitting_meV": 0, "conduction_spin_splitting_coefficient_α_eV_Å": 0}, "ground_state": {"method": "r²SCAN", "program": "dft", "energy_above_hull_meV_per_atom": 85, "magnetic_order": "none"}, "notes_on_the_results": {"notes": ["Without the coupling, neither edge is a threefold level that lies clear of the other bands, so no split-off energy is given."]}, "run_times": {"this_property": ["r²SCAN+SOC single point with band energies (10 atoms, 100 k-points, with a search for the band edges over many further k-points): 7 s on 16 vCPUs (AMD EPYC)."]}}